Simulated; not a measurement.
{"formula": "Sn5As4Se", "space_group": "C2/m", "property": "orbital make-up of the electronic states", "method": {"name": "r²SCAN, with Löwdin's projections of the states", "program": "our DFT code", "known_error": "In our tests on 61 crystals, our DFT code and VASP agreed within 0.05 eV on a centre and 1 point on a share nine times in ten, but another choice of orbitals often changes a share by 10 to 60% of itself, and typically moves a centre by 0.1 eV, or by 0.3 for an early metal's d and 0.7 for a metal's p."}, "notes": ["Our DFT code projects the states on free atoms' orbitals, made orthogonal by Löwdin's method, and our own script averages over energy, so counts and shares are approximate.", "A shell's centre is the mean energy of the middle 80% of its filled states, over all its element's atoms, and its marks are the means around their 10% and 90% points. Its count includes its share of the bonds, so a formally empty shell has one too.", "Energies are from the Fermi level, and states are counted down to −17 eV. A shell may have gaps between its marks, so its centre is a mean and needn't be a level. Weight in a distant band can pull a mark far out, and the centre too.", "Densities of states are of both spins, and are converged to about 5%, except beside narrow peaks and in dips. Those at the Fermi level are averaged over about 0.1 eV, so beside a steep edge they take in its tail.", "The rest of the states lies in shells that aren't named, such as most elements' outer s, or in no orbital, as between the atoms.", "These states are calculated without spin–orbit coupling, which would split Se 4p and Sn 5p."], "structure": {"cell": {"a": 13.6, "b": 4.099, "c": 10.017, "beta": 119.51}, "sites": [["Sn", "2a", 0, 0, 0], ["Sn", "4i", 0.2029, 0, 0.8085], ["Sn", "4i", 0.3938, 0, 0.6034], ["As", "4i", 0.2035, 0, 0.2987], ["As", "4i", 0.403, 0, 0.1044], ["Se", "2c", 0, 0, 0.5]], "relaxed_in": "r²SCAN", "starting_structure": "a calculated one from the Alexandria database"}, "values": {"filled_shells": {"Sn 5s": {"electrons_per_atom": 1.6, "centre_eV": -6.7, "lower_mark_eV": -10.7, "upper_mark_eV": -1.5}, "Sn 5p": {"electrons_per_atom": 2.0, "centre_eV": null, "lower_mark_eV": null, "upper_mark_eV": -1.0}, "As 4s": {"electrons_per_atom": 1.7, "centre_eV": -10.91, "lower_mark_eV": -12.5, "upper_mark_eV": -5.3}, "As 4p": {"electrons_per_atom": 3.6, "centre_eV": -3.31, "lower_mark_eV": -7.5, "upper_mark_eV": -1.0}, "Se 4p": {"electrons_per_atom": 4.4, "centre_eV": -3.58, "lower_mark_eV": -6.9, "upper_mark_eV": -1.4}}, "states_at_the_fermi_level_per_eV_per_atom": 0.44, "mean_states_per_eV_per_atom_in_ranges_from_the_fermi_level": {"−1.5 to 0 eV": 0.38, "−0.3 to 0 eV": 0.37, "0 to 0.3 eV": 0.5, "0 to 1.5 eV": 0.3}, "shares_at_the_fermi_level_percent": {"As 4p": 38, "Sn 5p": 27, "Sn 5s": 22, "Se 4p": 8, "As 4s": 3, "the rest": 3}, "states_at_the_fermi_level_per_eV_per_atom_of_its_element": {"Sn 5s": 0.19, "Sn 5p": 0.23, "As 4s": 0.029, "As 4p": 0.42, "Se 4p": 0.34}}, "ground_state": {"method": "r²SCAN", "program": "our DFT code", "energy_above_hull_meV_per_atom": 50, "magnetic_order": "none"}, "notes_on_the_results": {"notes": ["Part of Sn 5p lies far down, among the s bands, which pull its lower mark down to −11.9 eV, and can pull its centre too, which comes out at −4.36 eV, so neither is given as a value.", "Within 1.5 eV of the Fermi level the density of states, per eV and atom and averaged over about 0.1 eV, is highest (0.58) at the lower end of that range. Within 1.5 eV of the Fermi level it is lowest (0.084) at +1.15 eV."]}, "run_times": {"this_property": ["Our DFT code, r²SCAN single point with density of states (10 atoms, 10×10×10 k-mesh, 17×17×17 k-mesh for the density of states): 2.5 min on 16 vCPUs (AMD EPYC)."]}}